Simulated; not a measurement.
{"formula": "KLiPbCl4", "space_group": "P2_1/m", "property": "Bader charges", "method": {"name": "r²SCAN+rVV10, with Bader's analysis of the density", "program": "our DFT code", "known_error": "In our tests on over 100 crystals, our DFT code's and VASP's mean charges of an element differed by 0.01 e in the median, and by about 0.3 e at most, in perchlorates, where our DFT code's match a calculation with all the electrons."}, "notes": ["A Bader charge is not an oxidation state: in a salt it's usually smaller, and in an alloy it also counts how the atoms share the space.", "Our own script averages the atoms' charges, and gives any maximum of the density on a bond between two like atoms of a non-metal or metalloid to those atoms.", "The values leave out spin–orbit coupling.", "The remaining notes are on the crystal's structure and ground state.", "Without spin–orbit coupling, the gap in r²SCAN+rVV10 of a halide of Tl or Pb is typically about 10% too narrow.", "With spin–orbit coupling a gap in r²SCAN+rVV10 is usually too narrow, so it needn't be nearer the real one than the gap without."], "structure": {"cell": {"a": 6.677, "b": 6.757, "c": 8.473, "beta": 108.54}, "sites": [["K", "2e", 0.2399, 0.25, 0.435], ["Li", "2e", 0.7253, 0.25, 0.807], ["Pb", "2e", 0.272, 0.25, 0.9415], ["Cl", "2e", 0.93, 0.25, 0.6377], ["Cl", "2e", 0.9281, 0.25, 0.0822], ["Cl", "4f", 0.5139, 0.4957, 0.2368]], "relaxed_in": "r²SCAN+rVV10", "starting_structure": "a calculated one from the Alexandria database"}, "values": {"mean_charges_e": {"K": 0.87, "Li": 0.89, "Pb": 1.34, "Cl": -0.78}, "mean_basin_volumes_Å3": {"K": 21.6, "Li": 3.3, "Pb": 23.6, "Cl": 33.2}}, "ground_state": {"method": "r²SCAN+rVV10", "program": "our DFT code", "energy_above_hull_meV_per_atom": 44, "magnetic_order": "none"}, "run_times": {"this_property": ["Our DFT code, r²SCAN+rVV10 single point with Bader charges (14 atoms, 120 k-points): 18 s on 16 vCPUs (Intel Xeon)."]}}